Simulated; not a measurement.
{"material": "R-3c Al₂O₃(0001) on P6₃/mmc Ru(0001)", "what": "A dielectric film's permittivity, and the inverse capacitance of its ideal interface, calculated in r²SCAN+rVV10", "check_against_measurements": "The interface capacitance from this method failed its check against measurements, so it is only an ideal, abrupt interface's and shouldn't be taken for a real device's. On six measured capacitors it did worse than guessing, being about 60 m²/F too low for two of amorphous Al₂O₃, for which sapphire stood in, and from 7 too low to 9 too high for the others. The permittivities were far better than guessing, but also missed the bars that were set beforehand: the static one through a few crystals with soft modes, and the electronic one narrowly.", "cell": {"method": "Both lattices are from r²SCAN+rVV10 in VASP, and the electrode is strained to fit the film. This is the pair's smallest fit, whose faces needn't be those that would grow. The learned potential PET-MAD, with D3's dispersion, relaxed 32 placings and chose the endings and how the two lie. r²SCAN+rVV10 in our DFT code then relaxed the stack to 0.01 eV/Å, within any symmetry that it nearly had, and with the electrode's last 3 Å held where that potential left it. The DFT runs have no spin. It wasn't searched for unstable modes, and nothing tests whether the two would react.", "film": {"bulk_lattice_lengths_A": [4.749, 4.749, 12.952], "atoms": 50, "thickness_between_outer_atoms_A": 20.1, "plane_at_the_interface_before_relaxing": "1 Al"}, "electrode": {"bulk_lattice_lengths_A": [2.699, 2.699, 4.267], "atoms": 18, "thickness_between_outer_atoms_A": 10.4, "plane_at_the_interface_before_relaxing": "3 Ru", "strain_in_the_plane": "+1.6% and +1.6%"}, "shortest_distance_across": "2.39 Å, from the electrode's Ru to the film's O"}, "definitions": "The permittivity is along the film's normal. For a film of thickness t, 1/C per area is t/(ε ε₀) plus this one interface's inverse capacitance, and a capacitor's other interface adds its own. t counts from where the film would begin if all its atoms had the density of its middle, and each Å by which that plane is moved into the film adds 11.29/ε m²/F. A negative value only means that the film acts thinner than t. The added oxide thickness is the same quantity in Å of SiO₂. The electrode's imperfect screening is included. A small part of that, the Fermi level's rise within its bands, was worked out from its levels outside the program. Here t counts from 1.30 Å above the electrode's highest atom. Our DFT code's own output counts t from the input's dielectric_boundary, midway between the two sides, and lacks that small part, so it prints another value.", "with_relaxed_ions": {"method": "r²SCAN+rVV10, on 6×6 k-points with 0.15 eV of Gaussian smearing. A charged sheet over the film draws in 3×10¹² electrons per cm², and the values come from a straight line through the potential's change in the film. The ions relax in its field, at 0 K, with the film free along its normal and in shear but clamped in its plane. Constant forces cancel those that the first relaxation left.", "program": "Our DFT code (PAW, 500 eV)", "known_error": "The permittivity was a median of 4% from measurements at room temperature, on 39 crystals, but four of the five measured above 30 came out 18 to 110% too high. The inverse capacitance failed its check, and in trials on about 40 stacks a thicker film, a tighter relaxation or an electrode's finer k-mesh moved it by up to 0.8 m²/F, but for one that then fell into another structure.", "warnings": ["Some of these results are doubtful; see the notes after them."], "errors_from_the_lines_bend_and_any_leak_alone": {"permittivity": 0.2, "inverse_capacitance_m2_per_F": 0.2}, "static_permittivity": 11.3, "inverse_interface_capacitance_m2_per_F": -1.2, "added_oxide_thickness_A": -0.4, "notes_on_the_results": {"warnings": ["The gate stack's results may be inaccurate because the permittivity varies by 1.6% near the middle of the film. Use a thicker film of one material."]}}, "with_frozen_ions": {"method": "r²SCAN+rVV10, on 6×6 k-points with 0.15 eV of Gaussian smearing. A charged sheet over the film draws in 3×10¹² electrons per cm², and the values come from a straight line through the potential's change in the film. The ions are frozen.", "program": "Our DFT code (PAW, 500 eV)", "known_error": "The permittivity was 5% too high on average, against 36 measured crystals. This inverse capacitance wasn't compared with measurements. A k-mesh twice as fine moved it by up to 0.3 m²/F on ten electrodes. VASP repeated it within 0.5 on five of the six stacks that had a value in both codes.", "errors_from_the_lines_bend_and_any_leak_alone": {"permittivity": 0.004, "inverse_capacitance_m2_per_F": 0.05}, "electronic_permittivity": 3.09, "inverse_interface_capacitance_m2_per_F": -1.0, "added_oxide_thickness_A": -0.3}, "bulk_crystal": {"method": "The dielectric response of the film's bulk crystal in r²SCAN+rVV10, along the film's normal, at 0 K and in a fixed cell", "program": "our DFT code", "known_error": "Against measurements, the electronic value was 5% too high on average (41 crystals). The static one was a median of 5% off (43), but up to 60% too high where a mode is soft, and over three times too high in rutile.", "pressure_at_this_lattice_GPa": 0.8, "static_permittivity": 11.2, "electronic_permittivity": 3.08}, "structure": {"about": "As relaxed above. The first 50 atoms are the film's.", "cell_in_the_plane_A": [[4.749, 0.0], [-2.375, 4.113]], "symbols": "Al O O O Al Al O O O Al Al O O O Al Al O O O Al Al O O O Al Al O O O Al Al O O O Al Al O O O Al Al O O O Al Al O O O Al Ru Ru Ru Ru Ru Ru Ru Ru Ru Ru Ru Ru Ru Ru Ru Ru Ru Ru", "positions_A": "0.00 0.00 38.40; 3.18 2.64 38.25; 0.87 1.44 38.25; 3.07 0.04 38.25; 0.00 2.74 37.38; 2.38 1.37 37.11; -0.74 1.46 36.11; 1.48 2.75 36.11; -0.74 4.02 36.11; 2.38 4.11 35.23; 0.00 2.74 34.78; 0.72 1.27 33.93; 0.92 4.11 33.93; 3.11 2.86 33.93; 2.38 1.37 33.10; -2.37 4.11 32.60; 1.65 0.11 31.77; 3.83 1.37 31.77; 1.65 2.63 31.77; 0.00 2.74 30.93; 2.38 1.37 30.45; 0.73 4.00 29.60; -1.45 2.74 29.60; 0.73 1.48 29.60; 2.38 4.11 28.76; 0.00 2.74 28.28; 1.65 2.85 27.44; -0.92 4.11 27.44; 4.02 1.26 27.44; 2.38 1.37 26.60; 0.00 0.00 26.12; 3.10 2.63 25.28; 0.92 1.37 25.28; 3.10 0.11 25.28; 0.00 2.74 24.44; 2.38 1.37 23.95; -0.72 1.48 23.12; 1.46 2.75 23.12; -0.73 4.00 23.12; 4.75 0.00 22.29; 0.00 2.74 21.80; 0.74 1.27 20.95; 3.28 0.01 20.95; 3.11 2.84 20.95; 2.38 1.37 19.97; 0.00 0.00 19.70; 1.57 0.10 18.80; 3.88 1.31 18.80; 1.68 2.71 18.80; 0.00 2.74 18.34; 0.00 0.00 6.00; -0.79 1.37 8.04; 0.00 0.00 10.15; -0.79 1.38 12.28; 0.00 0.00 14.39; 3.91 1.30 16.42; 2.38 1.37 6.00; 1.58 2.74 8.04; 2.38 1.37 10.15; 1.58 2.74 12.28; 2.38 1.37 14.39; 1.67 2.74 16.42; 0.00 2.74 6.00; 1.58 0.00 8.04; 0.00 2.74 10.14; -0.79 4.11 12.28; 0.00 2.74 14.41; 1.55 0.07 16.42"}, "run_times": ["structure search with the learned potential PET-MAD and D3 (68 atoms): 156 s on 16 vCPUs (AMD EPYC).", "r²SCAN+rVV10 relaxation of the stack in our DFT code (68 atoms): 259 s on 16 vCPUs (Intel Xeon).", "r²SCAN+rVV10 gating of the stack with frozen ions in our DFT code (68 atoms): 126 s on 16 vCPUs (AMD EPYC).", "r²SCAN+rVV10 gating of the stack with relaxed ions in our DFT code (68 atoms): 489 s on 16 vCPUs (AMD EPYC).", "r²SCAN+rVV10 dielectric response of the bulk crystal in our DFT code (10 atoms): 32 s on 16 vCPUs (AMD EPYC)."]}